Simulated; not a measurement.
{"formula": "YRu2P2", "space_group": "I4/mmm", "property": "electric field gradients and quadrupole couplings", "method": {"name": "r²SCAN", "program": "dft", "known_error": "In our tests on 74 crystals, 83 quadrupole couplings of various elements lay typically 10% from the measured ones, and within 25% four times in five, though small ones can be far off."}, "notes": ["The gradients are for atoms at rest. Vzz is the tensor's principal value of largest size. A coupling is the size of eQVzz/h, for the isotope's tabulated quadrupole moment Q (Stone, IAEA, INDC(NDS)-0833, 2021)."], "caution": "Some of these results are doubtful; see the notes after them.", "values": {"sites": {"Y": {"Vzz_1e21_V_per_m2": -3.94, "asymmetry": 0.0}, "Ru": {"Vzz_1e21_V_per_m2": 0.31, "asymmetry": 0.0, "Vzz_axis": "along c", "isotope": "101Ru", "quadrupole_coupling_size_MHz": 3.44, "highest_NQR_line_MHz": 1.03}, "P": {"Vzz_1e21_V_per_m2": 4.01, "asymmetry": 0.0}}}, "structure": {"cell": {"a": 4.029, "c": 9.579}, "sites": [["Y", "2a", 0, 0, 0], ["Ru", "4d", 0, 0.5, 0.25], ["P", "4e", 0, 0, 0.3739]], "relaxed_in": "r²SCAN", "starting_structure": "a calculated one from the Materials Project"}, "ground_state": {"method": "r²SCAN", "program": "dft", "energy_above_hull_meV_per_atom": 0, "magnetic_order": "none"}, "notes_on_the_results": {"notes": ["By Löwdin's projections, Ru's d orbitals hold 7.55 electrons, and dxy + dx²−y² − (dxz + dyz)/2 − dz² is −0.17, with z along the axis of Vzz. These counts move charge from anions to cations, so they compare only between sites with like neighbours, and to about 0.03 electron. A positive imbalance makes Vzz more positive, but uneven p orbitals, which aren't counted, often outweigh it.", "At Y and P, a coarser mesh of k-points may change the gradient by up to a quarter, or by 0.04 × 10²¹ V/m² where it is small."]}, "run_times": {"this_property": ["r²SCAN single point with electric field gradients, 2 runs (5 atoms): 14 s (3,087 k-points) and 20 s (4,800 k-points) on 4 vCPUs (Intel Xeon).", "r²SCAN single point (5 atoms, 1,152 k-points): 6 s on 4 vCPUs (AMD EPYC).", "Together these used 2.7 vCPU-minutes."]}}